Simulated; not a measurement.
{"formula": "ZrPd2Pt8", "space_group": "C2/m", "property": "Bader charges", "method": {"name": "r²SCAN, with Bader's analysis of the density", "program": "our DFT code", "known_error": "In our tests on over 100 crystals, our DFT code's and VASP's mean charges of an element differed by 0.01 e in the median, and by about 0.3 e at most, in perchlorates, where our DFT code's match a calculation with all the electrons."}, "notes": ["Sites are numbered by element in the order of the structure's list, and are given only where an element's atoms differ by 0.05 e or more.", "A Bader charge is not an oxidation state: in a salt it's usually smaller, and in an alloy it also counts how the atoms share the space.", "Our own script averages the atoms' charges, and gives any maximum of the density on a bond between two like atoms of a non-metal or metalloid to those atoms.", "Electrons between the atoms, as in an electride, count as an atom's unless the density has a maximum there.", "The values leave out spin–orbit coupling."], "structure": {"cell": {"a": 14.361, "b": 3.934, "c": 6.31, "beta": 105.3}, "sites": [["Zr", "2a", 0, 0, 0], ["Pd", "4i", 0.276, 0, 0.3683], ["Pt", "4i", 0.0908, 0, 0.4439], ["Pt", "4i", 0.1823, 0, 0.9134], ["Pt", "4i", 0.365, 0, 0.8212], ["Pt", "4i", 0.4533, 0, 0.2757]], "relaxed_in": "r²SCAN", "starting_structure": "a calculated one from the Alexandria database"}, "values": {"mean_charges_e": {"Zr": 1.96, "Pd": 0.11, "Pt": -0.27}, "charges_of_unlike_sites_e": {"Pt1": -0.23, "Pt2": -0.23, "Pt3": -0.33, "Pt4": -0.31}, "mean_basin_volumes_Å3": {"Zr": 11.0, "Pd": 14.3, "Pt": 16.5}}, "ground_state": {"method": "r²SCAN", "program": "our DFT code", "energy_above_hull_meV_per_atom": 18, "magnetic_order": "none"}, "run_times": {"this_property": ["Our DFT code, r²SCAN single point with Bader charges (11 atoms, 600 k-points): 21 s on 16 vCPUs (AMD EPYC)."]}}